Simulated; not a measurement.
{"formula": "Zr3Nb2Sn3", "space_group": "P6_3/mcm", "property": "relaxed structure and formation energy", "method": {"name": "r²SCAN", "program": "dft", "known_error": "On alloys and other crystals with few anions or none in our tests, it missed measured formation enthalpies by 0.05 eV per atom and volumes by 1.5% on average. Its competing phases and elements may have used any of our builds. Put on one zero, their energies agreed within 0.13 meV per atom in nine of ten, but about one magnetic run in fifty ended in another state."}, "notes": ["A learned potential took the relaxation's first steps, and DFT finished it. No distortion of lower symmetry was looked for, except any that an order of spins or orbitals brings, so the crystal may be unstable against one.", "The values with spin–orbit coupling rest on a further run, with no atom moved. All the others leave it out.", "The hull is built from a list of measured and predicted phases of these elements, in the same method. Most of those were relaxed by a learned potential and then loosely by DFT, which in a few left the potential's cell as it was.", "In our tests the cohesive energies of 22 transition metals missed by 0.4 eV per atom on average, and a compound carries its elements' errors in proportion.", "The states at the Fermi level are averaged over about 0.1 eV.", "The formation energy is relative to ω-Zr (lower in r²SCAN than its usual form), bcc Nb and grey Sn.", "Our list of phases has no other structure of this formula, so none was compared.", "r²SCAN puts grey tin, the reference for Sn, about 0.1 eV per atom too far below white tin, the metal (against the real difference in Mehl et al., arXiv:2010.07168). So a metal's formation energy can be about 0.1 eV too high for each Sn atom, as our fit to measured intermetallics also finds, with a wide scatter. That changes its energy above the hull only where elemental Sn is a competing phase."], "structure": {"cell": {"a": 8.375, "c": 5.623}, "sites": [["Zr", "6g", 0.2476, 0, 0.25], ["Nb", "4d", "1/3", "2/3", 0], ["Sn", "6g", 0.6043, 0, 0.25]], "relaxed_in": "r²SCAN", "before_relaxation": {"source": "a guess, made by putting other elements into another crystal's structure, and relaxing or resizing it with learned potentials", "space_group": "P6_3/mcm", "cell": {"a": 8.372, "c": 5.638}, "sites": [["Zr", "6g", 0.2449, 0, 0.25], ["Nb", "4d", "1/3", "2/3", 0], ["Sn", "6g", 0.6022, 0, 0.25]]}}, "values": {"formation_energy_eV_per_atom": -0.505, "energy_above_hull_meV_per_atom": 4, "cohesive_energy_eV_per_atom": 5.47, "band_gap_eV": 0.0, "states_at_fermi_level_per_eV_per_atom": 0.66, "unenhanced_sommerfeld_coefficient_mJ_per_K2_per_mol_of_atoms": 1.57, "density_g_per_cm3": 7.93, "volume_Å3_per_atom": 21.35, "magnetic_order": "none", "formation_energy_with_spin_orbit_eV_per_atom": -0.507, "band_gap_with_spin_orbit_eV": 0.0, "states_at_fermi_level_with_spin_orbit_per_eV_per_atom": 0.67, "dimensions_of_bonding": 3, "is_polar": false, "nearest_neighbours_Å": {"Nb–Nb": 2.81, "Zr–Sn": 2.9}, "neighbours": {"Zr": "5 Sn (2 at 2.90, 1 at 2.99 and 2 at 3.07 Å), 6 Zr (4 at 3.49 and 2 at 3.59 Å) and 4 Nb at 3.51 Å", "Nb": "2 Nb at 2.81 Å, 6 Sn at 2.93 Å and 6 Zr at 3.51 Å", "Sn": "5 Zr (2 at 2.90, 1 at 2.99 and 2 at 3.07 Å), 4 Nb at 2.93 Å and 2 Sn at 3.31 Å"}, "lowest_mixture_of_other_formulas": [{"formula": "Zr5Sn4", "space_group": "P6_3/mcm", "share_of_atoms": 0.562, "formation_energy_eV_per_atom": -0.65, "structure_is_from": "the Materials Project"}, {"formula": "Nb3Sn", "space_group": "Pm-3n", "share_of_atoms": 0.25, "formation_energy_eV_per_atom": -0.226, "structure_is_from": "the Materials Project"}, {"formula": "ZrNbSn", "space_group": "I4/mmm", "share_of_atoms": 0.188, "formation_energy_eV_per_atom": -0.466, "structure_is_from": "Alexandria"}], "energy_above_that_mixture_meV_per_atom": 4}, "notes_on_the_results": {"notes": ["The relaxed crystal is itself among the listed phases, one built by analogy with a form of Zr₃Nb₂Ge₃.", "No lower state came from starting with parallel or opposed spins."]}, "run_times": {"relaxation_and_ground_state": ["The learned potential PET-MAD, first guess at the structure, which DFT may not use (16 atoms): 14 s on 4 vCPUs (AMD EPYC).", "r²SCAN single point, 5 runs (16 atoms): from 12 s (175 k-points, light settings) to 37 s (36 k-points, spin-polarised) on 4 vCPUs (AMD EPYC), summing to 1.8 min.", "r²SCAN single point, 8 runs (spin-polarised, light settings): from 9 s (16 atoms, 175 k-points) to 42 s (32 atoms, 126 k-points) on 16 vCPUs (AMD EPYC), summing to 2.4 min.", "r²SCAN relaxation (16 atoms, 175 k-points, 5 steps): 14 s on 16 vCPUs (AMD EPYC).", "r²SCAN single point with band energies (16 atoms, 175 k-points, bands at 78 k-points): 12 s on 16 vCPUs (AMD EPYC).", "r²SCAN single point with density of states (16 atoms, 80 k-points, 640-point k-mesh for the density of states): 10 s on 16 vCPUs (AMD EPYC).", "r²SCAN+SOC single point with density of states (16 atoms, 80 k-points, 640-point k-mesh for the density of states): 34 s on 16 vCPUs (AMD EPYC).", "Together these used 64 vCPU-minutes."]}}